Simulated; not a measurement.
{"formula": "RbAgSbCl6", "space_group": "P312", "property": "band gap", "method": {"name": "HSE06, without phonons or spin–orbit coupling, but for the values that name the coupling", "program": "dft", "known_error": "We have no test on such magnets, and in our tests on 44 magnetic insulators of 3d metals HSE06 missed the measured gap by 0.7 eV on average."}, "notes": ["Whether the gap is direct is judged in the zone of the magnetic cell, which is twice as large as the crystal's primitive cell and folds its bands.", "That is with the moments along c, and is only an estimate, since a magnet's band edges may be other states in the two methods.", "The remaining notes are on the crystal's structure and ground state.", "r²SCAN+rVV10 can choose the wrong magnetic order, or give one to a crystal that really has none."], "caution": "The crystal's structure or ground state is in some doubt; see the notes after the results.", "values": {"band_gap_eV": 0.95, "gap_type": "indirect", "least_direct_gap_eV": 0.99, "band_gap_with_spin_orbit_eV": 0.95, "sizes_of_the_largest_moments_within_atomic_spheres_μB": {"Sb": 0.19, "Cl": 0.1}}, "structure": {"cell": {"a": 6.876, "c": 6.913}, "sites": [["Rb", "1a", 0, 0, 0], ["Ag", "1d", "1/3", "2/3", 0.5], ["Sb", "1f", "2/3", "1/3", 0.5], ["Cl", "6l", 0.381, 0.0221, 0.713]], "relaxed_in": "r²SCAN+rVV10", "starting_structure": "a calculated one from the Alexandria database"}, "ground_state": {"method": "r²SCAN+rVV10", "program": "dft", "energy_above_hull_meV_per_atom": 91, "band_gap_eV": 0.41, "band_gap_with_spin_orbit_eV": 0.41, "magnetic_order": "antiferromagnetic", "kind_of_order_is_decided_in_this_method": false}, "notes_on_the_results": {"notes": ["Spin–orbit coupling doesn't change the gap in r²SCAN+rVV10 on this structure, and so is taken not to change HSE06's.", "The remaining notes are on the crystal's structure and ground state.", "The magnetic order is undecided, since the lowest states are too close to rank with confidence.", "The gap depends on the order: in r²SCAN+rVV10 and on the same k-points, another state, with a net moment of 1.0 μB per formula unit, has a gap that is 0.26 eV narrower."]}, "run_times": {"this_property": ["HSE06 single point with band energies (18 atoms, 18 k-points, bands at 4 k-points, spin-polarised): 3.4 min on 16 vCPUs (Intel Xeon).", "PBEsol+U single point (18 atoms, 12 k-points, spin-polarised): 15 s on 4 vCPUs (Intel Xeon).", "HSE06 single point (18 atoms, 18 k-points, spin-polarised): 59 s on 16 vCPUs (Intel Xeon).", "Together these used 71 vCPU-minutes."]}}